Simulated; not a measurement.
{"formula": "Zr2Mn3Ga", "space_group": "R-3m", "property": "magnetocrystalline anisotropy and orbital moments", "method": {"name": "r²SCAN with spin–orbit coupling, in the projected form, by second variation, summed by tetrahedra, without the spins' canting", "program": "dft", "known_error": "On 20 ferromagnetic metals in our tests, given their measured structures and orders, it had the measured easy direction for 16 and the anisotropy constant within a factor of two for 10, but another order can reverse its sign. r²SCAN has no unique form for spins that can tilt. On 60 random magnets with small cells, in the DFT code but with smearing, older PAW data and coarser k-meshes, the spin–orbit part in its multicollinear form, which we trust less, differed from the projected form's by a median of 21%, and had the other sign for 6."}, "notes": ["The anisotropy is for 0 K, and includes the dipolar energy. We haven't tested the orbital moments against measurements.", "The remaining notes are on the crystal's structure and ground state.", "r²SCAN can give a metal moments that are too large, or that the real one lacks, and can choose the wrong order.", "r²SCAN's large moments on Mn made several metals' volumes over 5% too large in our tests."], "caution": "The crystal's structure or ground state is in some doubt; see the notes after the results.", "structure": {"cell": {"a": 5.227, "c": 12.796}, "sites": [["Zr", "6c", 0, 0, 0.3793], ["Mn", "9d", 0.5, 0, 0.5], ["Ga", "3a", 0, 0, 0]], "relaxed_in": "r²SCAN", "starting_structure": "a calculated one from the Alexandria database"}, "values": {"anisotropy_constant_MJ_per_m3": 0.45, "anisotropy_energy_meV_per_magnetic_atom": 0.095, "easy_axis": "[−0.10 0.10 1]", "hard_axis": "[−1 1 −0.05]", "direction_is_clear_of_the_k_point_error": true, "orbital_moments_μB": {"spins along [−0.10 0.10 1]": {"Zr": -0.005}, "spins along [110]": {"Zr": -0.011}}}, "ground_state": {"method": "r²SCAN", "program": "dft", "energy_above_hull_meV_per_atom": 23, "magnetic_order": "antiferromagnetic"}, "notes_on_the_results": {"notes": ["In the calculated order, spins are opposed in 2/3 of the Mn–Mn pairs at 2.61 Å. The real crystal's pattern can be another.", "Spin–orbit coupling is added to the collinear state by second variation. In r²SCAN the spin moments within atomic spheres are Zr ±0.18; Mn ±3.47 and ±3.35 μB.", "The easiest direction is [−0.10 0.10 1]. Spins along [110] cost 0.095 meV per magnetic atom more, and along [−1 1 −0.05], the hardest, 0.341. The barrier between the first two is K = 0.45 MJ/m³, to within about 0.01 from the k-points and how they are summed. The order has less symmetry than the crystal, and these directions are for one of its domains.", "In meV per magnetic atom, the energy along [110] less that along [−0.10 0.10 1] is made of +0.121 from spin–orbit coupling in second variation with smearing, +0.000 from removing the smearing and −0.026 from the dipolar fields between the atoms (without a sample's shape). Half the change in each element's spin–orbit energy is Zr +0.093, Mn +0.017, Ga +0.011. That splits what two elements cause together equally between them, and would add up to the first part if second order were exact.", "Orbital moments are means over a site's atoms, projected on orthogonalised (Löwdin) atomic orbitals, in second variation, and positive where parallel to the atom's spin.", "The dipolar part is summed over the spin density of the run without spin–orbit coupling. It leaves out each atom's field on itself, taking an atom to be all the points that lie nearest to it. With touching spheres as the atoms, it would be −0.023 meV per magnetic atom, in place of −0.026.", "In its projected form, r²SCAN sees the spin density only along the direction that is being tested, so a tilt of the spins away from that direction has no exchange field. Symmetry lets the spins cant when they lie along some of these directions. The projected form leaves out the energy of that canting, which can exceed the whole anisotropy, and reverse its sign.", "The finest k-mesh has 1,568 points. The directions' energies are summed on it by tetrahedra, which have no smearing but converge more slowly with the k-mesh. The density, the spin and orbital moments and the elements' shares have a Gaussian smearing of 0.1 eV. The PAW data and the cutoff, of 528 eV, are the defaults of the DFT code.", "The remaining notes are on the crystal's structure and ground state.", "Another structure of this formula, one built by analogy with a form of Zr₂Fe₃Ga, in space group P6_3/mmc, lies 18 meV per atom below the crystal.", "A non-collinear magnetic order, of which none was calculated, is likely to be lower.", "In its magnetic order, a distortion strains the crystal by up to 1.9% and shifts atoms by up to 0.02 Å, which is averaged out in the structure that is given."]}, "run_times": {"this_property": ["r²SCAN single point (12 atoms, 196 k-points, spin-polarised): 35 s on 8 vCPUs (Intel Xeon).", "NumPy and SciPy, dipolar sum over the spin density: 7 s on 8 vCPUs (Intel Xeon).", "r²SCAN single point with force-theorem magnetic anisotropy, continued from the converged state (12 atoms, 196 k-points, 1,568-point k-mesh for the non-self-consistent bands, spin-polarised): 11 min on 8 vCPUs (Intel Xeon).", "Together these used 95 vCPU-minutes."]}}